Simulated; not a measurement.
{"formula": "Na2Cu(NO3)4", "space_group": "P2_1/c", "property": "effective masses", "method": {"name": "r²SCAN without spin–orbit coupling or phonons, as the bare bands' conductivity masses, averaged over each edge's carriers at 300 K", "program": "The DFT code and BoltzTraP2 26.3.1", "known_error": "We have no test on magnets or on bands as narrow as its electrons' and holes', whose masses depend strongly on the functional, and whose real carriers often hop as small polarons."}, "notes": ["A carrier's mass is the harmonic mean over directions.", "The distance to the next band is the least at one k-point, among the states within 0.1 eV of the edge.", "A density-of-states mass is that of one band with both spins which would hold as many carriers.", "The moments are held in their order, which a real crystal may have lost at 300 K. Another order, even of nearly the same energy, can halve or double a heavy mass.", "Values are capped at 50 mₑ. A heavier mass is only rough, and the interpolation's noise can make it far too light.", "Coordinates of k are in the reciprocal axes of the conventional cell.", "The remaining notes are on the crystal's structure and ground state.", "r²SCAN can choose the wrong magnetic order, or give one to a crystal that really has none."], "caution": "Some of these results are doubtful; see the notes after them.", "structure": {"cell": {"a": 6.989, "b": 7.705, "c": 8.946, "beta": 91.17}, "sites": [["Na", "4e", 0.2784, 0.0638, 0.3855], ["Cu", "2a", 0, 0, 0], ["N", "4e", 0.1428, 0.1019, 0.7276], ["N", "4e", 0.3043, 0.7118, 0.5608], ["O", "4e", 0.0466, 0.5251, 0.1886], ["O", "4e", 0.1494, 0.1453, 0.8675], ["O", "4e", 0.1678, 0.6992, 0.4626], ["O", "4e", 0.2348, 0.1916, 0.6411], ["O", "4e", 0.3252, 0.5971, 0.6554], ["O", "4e", 0.4083, 0.6588, 0.0535]], "relaxed_in": "r²SCAN", "starting_structure": "a calculated one from the Materials Project"}, "values": {"electron_mass_mₑ": "over 50", "electron_masses_by_direction_mₑ": {"along a": "over 50", "normal to the ab plane": "over 50", "along b": "over 50"}, "electron_density_of_states_mass_mₑ": 15, "effective_density_of_conduction_states_at_300_K_per_cm3": 1.5e+21, "conduction_bottom_at": "zone-boundary point k = (0.5, 0, 0)", "distance_to_the_next_conduction_band_of_its_spin_eV": 0.0, "distance_to_the_conduction_bottom_of_the_other_spin_eV": 1.67, "hole_mass_mₑ": 26, "hole_masses_by_direction_mₑ": {"along c": 17, "along b": 24, "normal to the bc plane": "over 50"}, "hole_density_of_states_mass_mₑ": 9.5, "effective_density_of_valence_states_at_300_K_per_cm3": 7.4e+20, "valence_top_at": "Γ", "distance_to_the_next_valence_band_of_its_spin_eV": 0.0, "distance_to_the_valence_top_of_the_other_spin_eV": 0.38}, "ground_state": {"method": "r²SCAN", "program": "dft", "energy_above_hull_meV_per_atom": 0, "magnetic_order": "ferromagnetic", "kind_of_order_is_decided_in_this_method": false}, "notes_on_the_results": {"notes": ["Electrons, whose edge lies at the zone-boundary point k = (0.5, 0, 0): 57 mₑ along a, 180 normal to the ab plane and 230 along b, with a harmonic mean of 110. Their density-of-states mass, that of one band with both spins which would hold as many carriers as all their valleys do, is 15.0 mₑ. At the edge's own wavevector, the next band of its spin lies 0.04 eV higher. Among the states within 0.1 eV of the edge, that vertical distance falls to zero. The other spin's edge lies about 1.67 eV higher.", "Holes, whose edge lies at Γ: 17.2 mₑ along c, 23.7 along b and 77 normal to the bc plane, with a harmonic mean of 26.5. Their density-of-states mass, that of one band with both spins which would hold as many carriers as all their valleys do, is 9.51 mₑ. At the edge's own wavevector, the next band of its spin lies 0.08 eV lower. Among the states within 0.1 eV of the edge, that vertical distance falls to zero. The other spin's edge lies about 0.38 eV lower.", "The gap of these bands, 1.73 eV, is well under HSE06's, 4.02, but HSE06 can overstate the gaps of such compounds, so either may be the nearer.", "The remaining notes are on the crystal's structure and ground state.", "The magnetic order is undecided, since the lowest states are too close to rank with confidence.", "The gap depends on the order: in r²SCAN and on the same k-points, another state, with opposed spins and no net moment, has a gap that is 0.05 eV wider.", "Without a U, the gap in r²SCAN of a compound with moments on an open d shell can be several times too narrow."]}, "run_times": {"this_property": ["r²SCAN single point with band energies, 5 runs (38 atoms, 90 k-points, spin-polarised): from 33 s (bands at 5 k-points) to 2.4 min (bands at 320 k-points) on 16 vCPUs (AMD EPYC), summing to 7.3 min.", "BoltzTraP2, band interpolation and Boltzmann transport (38 atoms, 6 bands, 103 irreducible k-points): 4 s on 4 vCPUs (AMD EPYC).", "Together these used 2.0 vCPU-hours."]}}